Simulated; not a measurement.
{"formula": "BaSnF4", "space_group": "Cmcm", "property": "refractive index and optical absorption", "method": {"name": "r²SCAN by independent particles, moved to HSE06's gap, without excitons, local fields, phonons or spin–orbit coupling", "program": "dft", "known_error": "In our tests on 54 crystals with direct gaps over 1.2 eV, it missed the refractive index measured below the gap by 3% on average, while Abbe numbers were about a quarter too high, and absorption near the edge was often only half the measured."}, "notes": ["Local fields would lower the index and the absorption most for light polarised perpendicular to its layers. In our tests on four layered semiconductors, that index less the one within the layers was 0.2 to 0.6 too high, so a large birefringence may be half the real one, and a small one many times too small or of the wrong sign.", "The onsets rest on HSE06's gap, which is too narrow in such halides, and leave out excitons, which lower a real edge and so take back part of that error. In our tests on five, that gap lay from 1.5 eV under the measured edge of absorption to 0.3 above it.", "Coordinates of k are in the reciprocal axes of the conventional cell.", "The remaining notes are on the crystal's structure and ground state.", "The gap of a halide in r²SCAN is typically 25 to 35% too narrow, by our tests."], "caution": "The crystal's structure or ground state is in some doubt; see the notes after the results.", "structure": {"cell": {"a": 4.278, "b": 14.616, "c": 7.99}, "sites": [["Ba", "4c", 0, 0.2075, 0.25], ["Sn", "4c", 0, 0.9316, 0.25], ["F", "4c", 0, 0.3901, 0.25], ["F", "4c", 0, 0.6204, 0.25], ["F", "8f", 0, 0.1772, 0.5821]], "relaxed_in": "r²SCAN", "starting_structure": "a calculated one from the Alexandria database"}, "values": {"refractive_index_at_long_wavelengths": 1.61, "electronic_permittivity": 2.59, "refractive_index_at_589_nm": 1.64, "refractive_index_at_589_nm_by_polarisation": {"along a": 1.64, "along b": 1.61, "along c": 1.68}, "birefringence_at_long_wavelengths": 0.047, "birefringence_at_589_nm": 0.072, "abbe_number": 27, "onset_of_direct_absorption_at_1_per_μm_eV": 4.5, "onset_above_band_gap_eV": 0.22, "onset_of_direct_absorption_at_10_per_μm_eV": 4.51, "direct_absorption_at_589_nm_per_μm": 0, "efficiency_of_an_ideal_solar_cell_0.5_μm_thick_by_direct_absorption_percent": 0.0}, "ground_state": {"method": "r²SCAN", "program": "dft", "energy_above_hull_meV_per_atom": 93, "magnetic_order": "none"}, "notes_on_the_results": {"notes": ["Every transition is moved up by 0.68 eV, which makes the least direct gap 4.50 eV, as in HSE06. The band gap in HSE06 is 4.28 eV, and without phonons nothing is absorbed between the two.", "The transition across r²SCAN's least direct gap, at a point near k = (0.43, 0.98, 0), is allowed: its Kane energy 2|p|²/m is 1.74 eV, as a mean over polarisations (0.00 along a, 0.00 along b and 5.2 along c).", "Some polarisation reaches 1 per μm at 4.50 eV, and at 6.07 eV all of them do, a spread of 1.58 eV. By axis, it is first reached at 6.07 eV along a, 5.10 eV along b and 4.50 eV along c.", "Up to 11 eV, the mean ε₂, smoothed by 0.1 eV, has peaks of 1.7 at 4.8 eV, 2.2 at 6.9 eV and 2.4 at 8.0 eV.", "The remaining notes are on the crystal's structure and ground state.", "The crystal's relaxation began in space group P2_1/m with 12 atoms in the primitive cell, and ended within 0.03 Å of the higher symmetry of space group Cmcm.", "The crystal lies 93 meV per atom above another structure of this formula, one from the Materials Project in space group P4/nmm."]}, "run_times": {"this_property": ["HSE06 single point with band energies (12 atoms, 24 k-points, bands at 5 k-points): 11 s on 16 vCPUs (AMD EPYC).", "r²SCAN single point with independent-particle optics (12 atoms, 72 k-points, 36-point k-mesh for the optics, 110 bands, k·p interpolation between the k-points): 81 s on 4 vCPUs (Intel Xeon).", "r²SCAN single point with independent-particle optics (12 atoms, 72 k-points, 1 k-point for the optics, 36 empty bands): 22 s on 4 vCPUs (Intel Xeon).", "Together these used 9.8 vCPU-minutes."]}}